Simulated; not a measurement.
{"title": "2 As (top layer) → As₂(g) + a dimer vacancy, at the two atoms of one dimer (bare As and bare As) on Si(001)-2×1, strained by +3.0% in its plane", "sort": "desorption of a group V dimer", "process": "epitaxy on Si from the vapour, or its doping, pretreatment or contamination", "equation": "2 As (top layer) → As₂(g) + a dimer vacancy", "surface": "Si(001)-2×1, strained by +3.0% in its plane: rows of dimers, eight to a cell. It is clean. The site is the two atoms of one dimer (As and As), which are bare.", "series": [{"series": "desorption of a group V dimer, as the strain changes (reaction: 2 As (top layer) → As₂(g) + a dimer vacancy; crystal: Si; face: (001)-2×1; cover of the other sites: none; at the two atoms of one dimer (bare As and bare As))", "what_changes": "the strain", "here": "strained by +3.0% in its plane"}, {"series": "desorption of a group V dimer, as the top layers change (reaction: 2 As (top layer) → As₂(g) + a dimer vacancy; crystal: Si; face: (001)-2×1; cover of the other sites: none; strain: strained by +3.0% in its plane; at the two atoms of one dimer (bare As and bare As))", "what_changes": "the top layers", "here": "the crystal's own"}, {"series": "desorption of a group V dimer, as the reaction changes (crystal: Si; face: (001)-2×1; cover of the other sites: none; site: the two atoms of one dimer; strain: strained by +3.0% in its plane)", "what_changes": "the reaction", "here": "2 As (top layer) → As₂(g) + a dimer vacancy, at the two atoms of one dimer (bare As and bare As)"}], "method": {"slab": "The slab has 7 atomic layers, and was built, before its strain, at the bulk's r²SCAN+rVV10 lattice constants. Its lowest two layers are held, as is the underside's ending of H. The top's reconstruction and cover were chosen, and weren't tested against others. For this record DFT relaxed all but the 64 held atoms of the slab's 144 (Si₁₁₀As₂H₃₂), in a periodic cell of 15.84 by 15.84 Å at 90° (2.51 nm²) that is 22.5 Å high.", "dft": "Plane-wave PAW DFT in our DFT code, with a cutoff of 510 eV (around which the plane waves fade out), the single k-point (0.25, 0.25), Gaussian smearing of 0.02 eV and a dipole correction. Each gas is one molecule in a box, at the same cutoff. Structures were converged on r²SCAN+rVV10's own forces, to 0.03 eV/Å unless a doubt says otherwise, by our optimiser, in which a learned potential only chooses the next point. Each energy is then a single point with a search for lower electronic states, magnetic ones included. The values in HSE06-D3(BJ), rev-vdW-DF2 and RPBE are such single points on r²SCAN+rVV10's structures, and not those methods' own minima or saddles. RPBE has no dispersion term, so can put a state that dispersion binds, as it does a large adsorbed molecule, far too high.", "search": "Paths were searched with the potential PET-MAD (PET-MAD-S 1.6, learned from r²SCAN without spin), with D3(BJ) added. From 1 choice of reacting atoms it relaxed 80 poses with the bonds half made, tried to climb from 1 of them to saddles, and drove the bonds from 10 other starts, and found 10 paths, repeats included. One of the lowest paths was then tried in DFT. A lower path, or another reaction altogether, may exist.", "zero_point_terms": "They are harmonic, from the vibrations of 16 atoms at and around the reacting bonds, with all the others held. Each is for r²SCAN+rVV10's own states, and needn't suit a method whose value is between others."}, "known_errors": ["This sort of step hasn't been checked against measurements. Where 17 of our saddles' energies from the gas were set against experiments, mostly for small molecules on silicon and metals, r²SCAN+rVV10 was off by 0.38 eV on average (70% of their mean size), and too low in 16. On the same structures the error was 0.30 eV (55%) in rev-vdW-DF2, 0.28 eV (51%) in RPBE.", "In 94 random steps of this kind, a second search with two to four times the tries found a path more than 0.1 eV lower, or one with no barrier, in 6, where barriers averaged 1.0 eV. Six slower ones hadn't ended, and neither search can find a mechanism that wasn't among its routes.", "On our structures, mostly of non-metals, VASP's single points repeated 133 of r²SCAN+rVV10's barriers to 0.008 eV on average (1% of their mean size), and 159 reaction energies to 0.012 eV (1%). A finer k-mesh moved such values by under 0.01 eV on average (under 1%), and by 0.17 eV at most.", "Energies are electronic ones, extrapolated to no smearing, with no zero-point, thermal or entropy terms and no spin–orbit coupling. They hold for this slab and coverage, and the slab's size wasn't varied for this case."], "reacting_bonds": {"site_and_mechanism": "the two atoms leave together", "bonds_to_break": ["As11–Si23", "As11–Si27", "As12–Si28", "As12–Si24"]}, "outcome": "No saddle was found. The atoms were dragged into the product's bonding, and fell out of it when they were let go. So as far as it was followed, the step needs only the rise to the products apart. The rest of the way to the gas wasn't calculated.", "values": [{"quantity": "rise with no saddle", "definition": "The energy of the products apart less that of the path's start. r²SCAN+rVV10 found no saddle on the way. The other methods didn't test for one.", "eV": {"r²SCAN+rVV10": 5.36, "HSE06-D3(BJ)": 5.62, "rev-vdW-DF2": 4.7, "RPBE": 3.99}, "agreement": "The slab's 3 methods with dispersion span 0.92 eV, or 17% of r²SCAN+rVV10's value.", "zero_point_term_to_add_eV": {"r²SCAN+rVV10": -0.07}}, {"quantity": "largest rise", "definition": "Each method's own largest rise from one state to a later one, between the reactants and the products, among the states that it calculated. In r²SCAN+rVV10 it's from the path's start to the products apart.", "eV": {"r²SCAN+rVV10": 5.36, "HSE06-D3(BJ)": 5.66, "rev-vdW-DF2": 4.86, "RPBE": 4.18}, "agreement": "The slab's 3 methods with dispersion span 0.80 eV, or 15% of r²SCAN+rVV10's value.", "zero_point_term_to_add_eV": {"r²SCAN+rVV10": -0.07}}, {"quantity": "reaction energy", "definition": "The energy of the products apart less that of the surface before the step. It's negative where the step releases energy. The surface after is the lowest of 3 relaxed forms.", "eV": {"r²SCAN+rVV10": 5.34, "HSE06-D3(BJ)": 5.66, "rev-vdW-DF2": 4.86, "RPBE": 4.18}, "agreement": "The slab's 3 methods with dispersion agree on the sign, and span 0.80 eV, or 15% of r²SCAN+rVV10's value. RPBE, without dispersion, has the same sign as r²SCAN+rVV10.", "zero_point_term_to_add_eV": {"r²SCAN+rVV10": -0.07}}], "notes": ["HSE06-D3(BJ)'s values are less sure, since the program warned of the surface after the step (dispersion reference change)."], "states": {"about": "All of these are r²SCAN+rVV10's, unless a key names another method. An atom's number is its place in the cell, and a bonded neighbour is any atom within about 1.3 times the sum of the covalent radii, which at a saddle can be a mere contact. Energies count from the surface before the step, with any arriving gas far away. Bader's charges are left out where their basins were doubtful, and on a slab with covalent bonds between like atoms, where their signs can mislead. Löwdin's are on another scale, and are too positive by the electrons that their orbitals miss, as their mean shows. Atoms' moments are Hirshfeld's. A slab's gap and edges are those of the whole thin slab at its k-points, surface states and underside included, so they aren't the material's own. Those points omit Γ, so they can overstate even the slab's gap, and serve only to compare states. Where a molecule has no bound empty level, its LUMO is a state of its box. The dipole is the whole cell's, and is positive where its positive end is on top.", "in_order": [{"state": "the surface before the step", "is": "a minimum", "energy_eV": 0.0, "lengths_Å": {"As11–Si23": 2.45, "As11–Si27": 2.45, "As12–Si28": 2.45, "As12–Si24": 2.45}, "bonded_neighbours_Å": {"As11": "Si27 2.45, Si23 2.45, As12 2.54", "As12": "Si28 2.45, Si24 2.45, As11 2.54", "Si23": "Si39 2.35, Si7 2.39, Si38 2.43, As11 2.45", "Si24": "Si8 2.36, Si39 2.37, Si40 2.43, As12 2.45", "Si27": "Si43 2.35, Si15 2.39, Si42 2.43, As11 2.45", "Si28": "Si16 2.36, Si43 2.37, Si44 2.43, As12 2.45"}, "loewdin_charges_e": {"As11": -0.05, "As12": -0.03, "Si23": 0.13, "Si24": 0.08, "Si27": 0.13, "Si28": 0.08, "mean of all atoms": 0.04}, "gap_eV": {"r²SCAN+rVV10": 0.32, "HSE06-D3(BJ)": 0.66}, "band_edges_from_the_vacuum_eV": {"r²SCAN+rVV10": {"highest_filled": -5.2, "lowest_empty": -4.88}, "HSE06-D3(BJ)": {"highest_filled": -5.35, "lowest_empty": -4.69}}, "dipole_e_Å": -0.35}, {"state": "the path's start", "is": "a minimum", "energy_eV": -0.02, "lengths_Å": {"As11–Si23": 2.44, "As11–Si27": 2.44, "As12–Si28": 2.44, "As12–Si24": 2.44}, "bonded_neighbours_Å": {"As11": "Si27 2.44, Si23 2.44, As12 2.55", "As12": "Si24 2.44, Si28 2.44, As11 2.55", "Si23": "Si39 2.36, Si7 2.36, Si38 2.43, As11 2.44", "Si24": "Si8 2.35, Si39 2.36, Si40 2.43, As12 2.44", "Si27": "Si43 2.36, Si15 2.36, Si42 2.43, As11 2.44", "Si28": "Si16 2.35, Si43 2.36, Si44 2.43, As12 2.44"}, "loewdin_charges_e": {"As11": -0.04, "As12": -0.04, "Si23": 0.11, "Si24": 0.1, "Si27": 0.11, "Si28": 0.1, "mean of all atoms": 0.04}, "moments_muB": {"cell": 0.0, "Si15": -0.42, "Si7": 0.41, "Si16": 0.4, "Si8": -0.39}, "gap_eV": {"r²SCAN+rVV10": 0.29, "HSE06-D3(BJ)": 0.6}, "dipole_e_Å": -0.28}, {"state": "the path's end", "is": "no minimum, but the point to which the atoms were dragged", "energy_eV": 5.05, "lengths_Å": {"As11–Si23": 3.78, "As11–Si27": 3.76, "As12–Si28": 4.07, "As12–Si24": 4.03}}, {"state": "the surface after the step", "is": "a minimum", "bonded_neighbours_Å": {"Si23": "Si7 2.27, Si39 2.32, Si38 2.39", "Si24": "Si8 2.29, Si39 2.40, Si40 2.42", "Si27": "Si15 2.30, Si43 2.42, Si42 2.43", "Si28": "Si16 2.26, Si43 2.33, Si44 2.38"}, "loewdin_charges_e": {"Si23": 0.16, "Si24": -0.13, "Si27": -0.13, "Si28": 0.15, "mean of all atoms": 0.04}, "gap_eV": {"r²SCAN+rVV10": 0.35, "HSE06-D3(BJ)": 0.69}, "band_edges_from_the_vacuum_eV": {"r²SCAN+rVV10": {"highest_filled": -5.18, "lowest_empty": -4.83}, "HSE06-D3(BJ)": {"highest_filled": -5.33, "lowest_empty": -4.64}}, "dipole_e_Å": -0.29, "other_bonds_since_the_reactants": "Si15–Si43 formed"}, {"state": "the leaving gas", "is": "a molecule of As₂", "bonded_neighbours_Å": {"As11": "As12 2.09", "As12": "As11 2.09"}, "loewdin_charges_e": {"As11": 0.06, "As12": 0.06, "mean of all atoms": 0.06}, "homo_lumo_gap_eV": {"r²SCAN+rVV10": 3.47, "HSE06-D3(BJ)": 4.04}}]}, "structures": {"about": "Positions in Å of the reacting groups and the atoms that hold them, with the vacuum along +z. The slab is periodic in its plane, so two bonded atoms may be printed a cell apart. The minima and saddles are r²SCAN+rVV10's.", "the path's start": "Si7 8.76 4.02 14.63; Si8 11.05 3.98 14.53; As11 8.63 7.92 15.00; As12 11.18 7.92 15.01; Si15 8.76 11.82 14.63; Si16 11.05 11.85 14.54; Si23 8.08 6.02 13.58; Si24 11.72 6.02 13.57; Si27 8.08 9.82 13.58; Si28 11.72 9.82 13.57; Si38 5.94 5.97 12.42; Si39 9.90 5.97 12.08; Si40 13.86 5.95 12.41; Si42 5.94 9.87 12.42; Si43 9.90 9.87 12.08; Si44 13.86 9.89 12.41", "the surface after the step": "Si7 8.70 3.92 14.87; Si8 10.98 4.03 14.23; Si15 8.88 11.74 14.19; Si16 11.15 11.94 14.81; Si23 8.02 5.47 13.35; Si24 11.83 6.10 13.74; Si27 7.97 9.68 13.76; Si28 11.80 10.34 13.35; Si38 5.89 5.93 12.37; Si39 9.97 6.02 12.22; Si40 13.84 5.89 12.41; Si42 5.96 9.92 12.41; Si43 9.83 9.82 12.22; Si44 13.92 9.92 12.37"}, "run_times": ["relaxations with the learned potential PET-MAD and D3(BJ) (144 atoms): 40 s on 8 vCPUs (AMD EPYC).", "r²SCAN+rVV10 relaxation in our DFT code, with the learned potential PET-MAD choosing the steps, 8 runs (142 to 144 atoms): 101 to 543 s each on 16 vCPUs (AMD EPYC, Intel Xeon).", "r²SCAN+rVV10 single point in our DFT code, with a search for lower electronic states, 11 runs (142 to 144 atoms): 186 to 1,853 s each on 16 vCPUs (AMD EPYC, Intel Xeon).", "search for the step's paths with the learned potential PET-MAD and D3(BJ) (144 atoms): 702 s on 16 vCPUs (AMD EPYC).", "r²SCAN+rVV10 search for saddles and their ends in our DFT code, with the learned potential PET-MAD choosing the steps (144 atoms): 7,454 s on 16 vCPUs (Intel Xeon).", "r²SCAN+rVV10 relaxation of a molecule in our DFT code, with the learned potential PET-MAD choosing the steps (2 atoms): 22 s on 8 vCPUs (Intel Xeon).", "r²SCAN+rVV10 single point of a molecule in our DFT code, with a search for lower electronic states (2 atoms): 37 s on 8 vCPUs (AMD EPYC).", "rev-vdW-DF2 single point of a molecule in our DFT code, with a search for lower electronic states (2 atoms): 132 s on 8 vCPUs (Intel Xeon).", "RPBE single point of a molecule in our DFT code, with a search for lower electronic states (2 atoms): 110 s on 8 vCPUs (Intel Xeon).", "HSE06-D3(BJ) single point of a molecule in our DFT code, with a search for lower electronic states (2 atoms): 171 s on 8 vCPUs (Intel Xeon).", "rev-vdW-DF2 single point in our DFT code, with a search for lower electronic states (144 atoms): 181 s on 16 vCPUs (Intel Xeon).", "RPBE single point in our DFT code, with a search for lower electronic states (144 atoms): 90 s on 16 vCPUs (AMD EPYC).", "HSE06-D3(BJ) single point in our DFT code, with a search for lower electronic states (144 atoms): 1,076 s on 16 vCPUs (AMD EPYC).", "rev-vdW-DF2 single points on 2 structures in our DFT code, with a search for lower electronic states (144 atoms): 1,221 s on 16 vCPUs (Intel Xeon).", "RPBE single points on 2 structures in our DFT code, with a search for lower electronic states (144 atoms): 411 s on 16 vCPUs (AMD EPYC).", "HSE06-D3(BJ) single points on 2 structures in our DFT code, with a search for lower electronic states (144 atoms): 2,093 s on 16 vCPUs (Intel Xeon).", "r²SCAN+rVV10 force constants by finite differences in our DFT code, 3 runs (142 to 144 atoms): 840 to 5,481 s each on 16 vCPUs (AMD EPYC, AMD EPYC 9755).", "r²SCAN+rVV10 force constants by finite differences in our DFT code (2 atoms): 292 s on 8 vCPUs (Intel Xeon)."]}